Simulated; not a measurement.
{"formula": "Ca2Os2Si2C", "space_group": "C2/m", "property": "relaxed structure and formation energy", "method": {"name": "r²SCAN", "program": "dft", "known_error": "On alloys and other crystals with few anions or none in our tests, it missed measured formation enthalpies by 0.05 eV per atom and volumes by 1.5% on average. Its competing phases and elements may have used any of our builds. Put on one zero, their energies agreed within 0.13 meV per atom in nine of ten, but about one magnetic run in fifty ended in another state."}, "notes": ["A learned potential took the relaxation's first steps, and DFT finished it. No distortion of lower symmetry was looked for, except any that an order of spins or orbitals brings, so the crystal may be unstable against one.", "The values with spin–orbit coupling rest on a further run, with no atom moved. All the others leave it out.", "The hull is built from a list of measured and predicted phases of these elements, in the same method. Most of those were relaxed by a learned potential and then loosely by DFT, which in a few left the potential's cell as it was.", "In our tests the cohesive energies of 22 transition metals missed by 0.4 eV per atom on average, and a compound carries its elements' errors in proportion.", "The states at the Fermi level are averaged over about 0.1 eV.", "Our list of phases has no other structure of this formula, so none was compared."], "structure": {"cell": {"a": 10.943, "b": 4.083, "c": 7.118, "beta": 130.04}, "sites": [["Ca", "4i", 0.43, 0, 0.1592], ["Os", "4i", 0.2029, 0, 0.3126], ["Si", "4i", 0.1532, 0, 0.596], ["C", "2a", 0, 0, 0]], "relaxed_in": "r²SCAN", "before_relaxation": {"source": "a calculated one from the Alexandria database", "space_group": "C2/m", "cell": {"a": 10.978, "b": 4.096, "c": 7.15, "beta": 129.86}, "sites": [["Ca", "4i", 0.4298, 0, 0.1594], ["Os", "4i", 0.2026, 0, 0.3123], ["Si", "4i", 0.1521, 0, 0.5961], ["C", "2a", 0, 0, 0]]}}, "values": {"formation_energy_eV_per_atom": -0.575, "energy_above_hull_meV_per_atom": 0, "cohesive_energy_eV_per_atom": 5.91, "band_gap_eV": 0.0, "states_at_fermi_level_per_eV_per_atom": 0.36, "unenhanced_sommerfeld_coefficient_mJ_per_K2_per_mol_of_atoms": 0.84, "density_g_per_cm3": 7.21, "volume_Å3_per_atom": 17.39, "magnetic_order": "none", "formation_energy_with_spin_orbit_eV_per_atom": -0.565, "band_gap_with_spin_orbit_eV": 0.0, "states_at_fermi_level_with_spin_orbit_per_eV_per_atom": 0.36, "dimensions_of_bonding": 3, "is_polar": false, "nearest_neighbours_Å": {"Os–C": 1.88, "Os–Si": 2.4, "Ca–C": 2.67}, "neighbours": {"Ca": "2 C at 2.67 Å (100° apart), 5 Si (1 at 3.10 and 4 at 3.17 Å) and 6 Os at 3.17 to 3.36 Å [1 more Si at 3.69 Å]", "Os": "1 C at 1.88 Å, 3 Si at 2.40 Å, 2 Os at 2.97 Å and 6 Ca at 3.17 to 3.36 Å", "Si": "3 Os at 2.40 Å, 1 Si at 2.69 Å and 5 Ca (1 at 3.10 and 4 at 3.17 Å) [1 more Ca at 3.69 Å]", "C": "2 Os at 1.88 Å (180° apart) and 4 Ca at 2.67 Å [COs₂Ca₄ octahedron, uneven bonds, angles 80 to 100°]"}, "shortest_distances_of_other_pairs_Å": {"Ca–Ca": 3.46}, "lowest_mixture_of_other_formulas": [{"formula": "CaOs2Si2", "space_group": "I4/mmm", "share_of_atoms": 0.476, "formation_energy_eV_per_atom": -0.587, "structure_is_by_analogy": true}, {"formula": "CaOsSi", "space_group": "P4/nmm", "share_of_atoms": 0.286, "formation_energy_eV_per_atom": -0.538, "structure_is_from": "OQMD"}, {"formula": "Ca2C3", "space_group": "C2/m", "share_of_atoms": 0.238, "formation_energy_eV_per_atom": -0.28, "structure_is_from": "our own calculations"}], "energy_above_that_mixture_meV_per_atom": -75}, "notes_on_the_results": {"notes": ["The formation energy is relative to fcc Ca, hcp Os, diamond Si and graphite.", "The relaxed crystal is itself among the listed phases, one from Alexandria.", "No moments survive from a start with parallel spins."]}, "run_times": {"relaxation_and_ground_state": ["The learned potential PET-MAD, first guess at the structure, which DFT may not use (7 atoms): 10 s on 4 vCPUs (AMD EPYC).", "r²SCAN single point, 4 runs (7 atoms): from 11 s (80 k-points, spin-polarised) to 24 s (720 k-points) on 4 vCPUs (Intel Xeon), summing to 65 s.", "r²SCAN relaxation (7 atoms, 360 k-points, 6 steps): 10 s on 16 vCPUs (Intel Xeon).", "r²SCAN single point with band energies (7 atoms, 360 k-points, bands at 477 k-points): 12 s on 16 vCPUs (Intel Xeon).", "r²SCAN single point with density of states (7 atoms, 144 k-points, 1,152-point k-mesh for the density of states): 14 s on 16 vCPUs (Intel Xeon).", "r²SCAN+SOC single point with density of states (7 atoms, 144 k-points, 1,152-point k-mesh for the density of states): 27 s on 16 vCPUs (Intel Xeon).", "Together these used 22 vCPU-minutes."]}}